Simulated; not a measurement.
{"formula": "Ca3MgNi14", "space_group": "R3m", "property": "electric field gradients and quadrupole couplings", "method": {"name": "r²SCAN", "program": "our DFT code", "known_error": "In our tests on 74 crystals, none a known magnet or with a U, 83 quadrupole couplings lay typically 10% from the measured ones, but small ones can be far off, and in four salts with nearly degenerate d orbitals Fe's Mössbauer splittings were mostly 1.6 to 3 times too large."}, "notes": ["The gradients are for atoms at rest. Vzz is the tensor's principal value of largest size. A coupling is the size of eQVzz/h, for the isotope's tabulated quadrupole moment Q (Stone, IAEA, INDC(NDS)-0833, 2021). A site's number counts its element's sites in the structure's order.", "The gradients are those of the magnetic state, whose order, uneven filling of the orbitals or slight distortion can give a site a gradient or an asymmetry that the structure's symmetry forbids. Where it makes a site's atoms differ, the largest is given. An NQR line leaves out the hyperfine field of that order, which would split it.", "The remaining notes are on the crystal's structure and ground state.", "r²SCAN can give a metal moments that are too large, or that the real one lacks, and can choose the wrong order."], "caution": "Some of these results are doubtful; see the notes after them.", "values": {"sites": {"Ca1": {"Vzz_1e21_V_per_m2": 0.59, "asymmetry": 0.0, "isotope": "43Ca", "quadrupole_coupling_size_MHz": 0.579, "highest_NQR_line_MHz": 0.124}, "Ca2": {"Vzz_1e21_V_per_m2": 2.65, "asymmetry": 0.0, "isotope": "43Ca", "quadrupole_coupling_size_MHz": 2.61, "highest_NQR_line_MHz": 0.56}, "Ca3": {"Vzz_1e21_V_per_m2": 2.39, "asymmetry": 0.0, "isotope": "43Ca", "quadrupole_coupling_size_MHz": 2.36, "highest_NQR_line_MHz": 0.506}, "Mg": {"Vzz_1e21_V_per_m2": 0.38, "asymmetry": 0.0, "Vzz_axis": "along c", "isotope": "25Mg", "quadrupole_coupling_size_MHz": 1.84, "highest_NQR_line_MHz": 0.553}, "Ni1": {"Vzz_1e21_V_per_m2": null}, "Ni2": {"Vzz_1e21_V_per_m2": 1.88, "asymmetry": 0.0, "isotope": "61Ni", "quadrupole_coupling_size_MHz": 7.35, "highest_NQR_line_MHz": 3.67}, "Ni3": {"Vzz_1e21_V_per_m2": -0.91, "asymmetry": 0.0, "isotope": "61Ni", "quadrupole_coupling_size_MHz": 3.55, "highest_NQR_line_MHz": 1.77}, "Ni4": {"Vzz_1e21_V_per_m2": 1.9, "asymmetry": 0.0, "isotope": "61Ni", "quadrupole_coupling_size_MHz": 7.43, "highest_NQR_line_MHz": 3.71}, "Ni5": {"Vzz_1e21_V_per_m2": -0.28, "asymmetry": 0.0, "isotope": "61Ni", "quadrupole_coupling_size_MHz": 1.1, "highest_NQR_line_MHz": 0.552}, "Ni6": {"Vzz_1e21_V_per_m2": -1.43, "asymmetry": 0.02, "isotope": "61Ni", "quadrupole_coupling_size_MHz": 5.6, "highest_NQR_line_MHz": 2.8}, "Ni7": {"Vzz_1e21_V_per_m2": 1.36, "asymmetry": 0.45, "isotope": "61Ni", "quadrupole_coupling_size_MHz": 5.31, "highest_NQR_line_MHz": 2.74}, "Ni8": {"Vzz_1e21_V_per_m2": -1.19, "asymmetry": 0.24, "isotope": "61Ni", "quadrupole_coupling_size_MHz": 4.65, "highest_NQR_line_MHz": 2.35}}}, "structure": {"cell": {"a": 4.893, "c": 35.291}, "sites": [["Ca", "3a", 0, 0, 0], ["Ca", "3a", 0, 0, 0.0983], ["Ca", "3a", 0, 0, 0.2034], ["Mg", "3a", 0, 0, 0.2978], ["Ni", "3a", 0, 0, 0.4279], ["Ni", "3a", 0, 0, 0.5384], ["Ni", "3a", 0, 0, 0.6495], ["Ni", "3a", 0, 0, 0.761], ["Ni", "3a", 0, 0, 0.8723], ["Ni", "9b", 0.166, 0.834, 0.3732], ["Ni", "9b", 0.1669, 0.8331, 0.4834], ["Ni", "9b", 0.1665, 0.8335, 0.5936]], "relaxed_in": "r²SCAN", "starting_structure": "a calculated one from the Materials Project"}, "ground_state": {"method": "r²SCAN", "program": "our DFT code", "energy_above_hull_meV_per_atom": 0, "magnetic_order": "ferromagnetic"}, "notes_on_the_results": {"notes": ["In 10²¹ V/m², Vzz comes out as +0.21 (asymmetry 0.00) at Ni1. That isn't given as a value, since it changes much with the k-points.", "The gradient at Ni2, Ni3, Ni4, Ni5, Ni6, Ni7 and Ni8 is less sure than the known error says. In our repeats of gradients over 0.3 × 10²¹ V/m² that passed our other checks, our DFT code's and VASP's sizes differed by over a quarter at 17 of 48 sites of Ni and 12 of 44 of Ir, against 4% of all others.", "At Ca1, Ca2, Ca3, Ni2, Ni3, Ni4, Ni5, Ni6, Ni7 and Ni8, a coarser mesh of k-points may change the gradient by up to a quarter, or by 0.04 × 10²¹ V/m² where it is small."]}, "run_times": {"this_property": ["Our DFT code, r²SCAN single point with electric field gradients, 2 runs (18 atoms, spin-polarised): 70 s (432 k-points) and 2.8 min (968 k-points) on 16 vCPUs (AMD EPYC)."]}}